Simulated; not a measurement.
{"step": "TiI* + H* → Ti* + HI*", "face": "TiSi(210)", "about": "Part of a network of reactions for the thermal atomic layer deposition of TiSi on itself. The slab was cut from the crystal at rev-vdW-DF2's lattice (a = 6.520, b = 3.632, c = 4.994 Å), and is 8.2 Å thick, with its lowest 56% of atoms held and Si outermost. In rev-vdW-DF2 it had the lowest surface energy of 38 endings of 9 low-index faces that aren't polar, each in its smallest cell, at chemical potentials midway between those of the film's equilibria with its two neighbouring solids. In rev-vdW-DF2's tests of this slab with Cl, CO and an adatom, a finer k-mesh than the energies' moved an energy of adsorption by up to 0.005 eV (0.3%), a wider cell (where the site was the same) by 0.006 eV (0.4%), and more held layers by 0.03 eV (1.6%), where the percentages are of those energies' mean size.", "method": "Plane-wave PAW DFT in our DFT code. rev-vdW-DF2 made the structures and vibrations, from starts that learned potentials proposed, and r²SCAN+rVV10, optB88-vdW and RPBE are single points on those structures. optB88-vdW is close kin to rev-vdW-DF2, so their agreement shows little, and RPBE has no dispersion, so it binds large fragments too weakly. A star marks what is adsorbed. Each fragment is alone in its cell on a clean face, where a film that grows is crowded and rough. Energies are electronic, with no zero-point energy unless they say so. The slab is Ti32Si32, with its lowest 36 atoms held, in a cell of 0.97 nm² by 25 Å, with a dipole correction. Its k-mesh is 2×2 shifted for structures and 3×3 shifted for energies, which are extrapolated from a Gaussian smearing of 0.2 eV. Each energy had a search for lower electronic states. rev-vdW-DF2's also tested for a magnet, and the other methods have spin only where it found one. Wavenumbers are with the slab held still, so by the reduced mass the stretch of a bond to one of its atoms is too low, by up to about half where that atom is much the lighter. Reactants and products are each at their lowest found, and apart, from runs that aren't among those timed here. Atoms count as bonded within 1.22 times the sum of their covalent radii plus 0.1 Å, and hollows of different stacking aren't told apart.", "search": "The learned potential PET-MAD began 36 scans and 80 guesses with the bonds half made, and refined the lowest. DFT tried 1 of the lowest paths, and a lower one may exist. Moves between sites and conformers are taken to be faster than the step. One calculator jumped between all these structures, which is the likely cause of any warning on its trajectory's energy.", "known_errors": ["Against 15 barriers of small molecules on Ru, Rh, Ir and NiAl, derived from measurements (three are those of functionals that match molecular beams, one of them RPBE), the mean absolute error was 0.41 eV (46% of the mean size) in rev-vdW-DF2, 0.50 (55%) in r²SCAN+rVV10, 0.35 (39%) in optB88-vdW and 0.16 (18%) in RPBE. On average rev-vdW-DF2 put the 7 from the gas 0.56 eV (77%) too low, the 5 splittings on the surface 0.29 eV (31%) too low and the 3 recombinations 0.28 eV (22%) too high. In rev-vdW-DF2, 29 differences between them of over 0.2 eV (0.87 on average) were 58% off, and 86% had the right sign. So rev-vdW-DF2 missed our pass mark (0.2 eV and 25%, with differences under 50% off and 85% right in sign). RPBE met it. Trends between faces are barely tested. No measured case had a halogen, a precursor or a large ligand, or was on Mo or a silicide.", "In all 26 whole reactions that were checked against tabulated enthalpies (of metal halides, carbonyls and RuO₄), all four methods put the way from the gaseous precursor to the film too far uphill, by a mean 1.6 to 1.9 eV a molecule (47% to 57% of the mean size). Their spread doesn't show this error, and how it's shared among the steps is unknown.", "A random 162 steps were searched again on PET-MAD alone, about three times as hard and from another seed. In rev-vdW-DF2 its top was over 0.1 eV lower (about 14% of a typical barrier) in 24, and that much higher in 11. Only 10 of the lower ones were converged saddles that lead to the products, and those were at most 0.5 eV lower.", "As a test of the program alone, VASP made r²SCAN+rVV10 single points on the same structures for 1099 steps of smaller fragments without spin. Its barriers differed from our DFT code's by a mean 0.004 eV (0.6% of their mean size), and by at most 0.03."], "outcome": "On the lowest proposed path DFT found no saddle, and its products relaxed straight back to the reactants. The path may rise further, so the barrier is a lower bound for it. The top is no stationary point: DFT relaxed it with its reacting coordinates held where PET-MAD's path was highest, and with springs on any other bond within the adsorbate that was about to part.", "reaction_energy_eV": {"rev-vdW-DF2": 2.17, "r²SCAN+rVV10": 2.35, "optB88-vdW": 2.19, "RPBE": 2.1, "range": "0.25 eV, 11% of their mean size (0.18 eV without RPBE)", "signs": "agree"}, "in_rev-vdW-DF2": {"apart": {"TiI*": "Ti to 3 Si and 3 Ti; I to 1 Ti", "H*": "H to 1 Si and 2 Ti", "Ti*": "Ti to 3 Si and 2 Ti", "HI*": "I to 1 Ti"}, "along_the_path": {"before": {"eV_against_the_top_on_the_structures_mesh": -2.15, "parting_Ti1–I2_Å": 2.73, "forming_I2–H3_Å": 2.97, "bonded": "Ti to 3 Si and 3 Ti; I to 1 Ti; H to 1 Si and 2 Ti"}, "top": {"eV_against_the_top_on_the_structures_mesh": 0.0, "parting_Ti1–I2_Å": 4.67, "forming_I2–H3_Å": 1.64, "bonded": "Ti to 3 Si and 2 Ti"}}, "at_the_top": {"bonds_to_the_slab_Å": {"Ti1–Ti(s)": [2.53, 2.66], "Ti1–Si(s)": [2.55, 2.72, 3.12]}, "own_bonds_Å": {"I2–H3": 1.64}, "bader_charge_e": 0.5, "bader_charges_e": {"Ti1": 0.71, "I2": -0.12, "H3": -0.09}, "work_function_eV": {"clean": 4.59, "with_it": 4.08}, "d_band_centre_of_the_bonded_atoms_when_clean_eV": 1.05, "moment_of_the_cell_μB": 1.57, "largest_move_of_a_slab_atom_Å": 0.18, "wavenumbers_cm-1": "329i 273i 15i 39 60 94 123 236 1765", "structure_Å": "Ti1 0.00 0.00 1.25; I2 -2.50 3.55 2.98; H3 -3.38 3.03 1.69; Si(s) -1.46 0.26 -0.83; Ti(s) 0.85 1.41 -0.83; Ti(s) 0.28 -1.79 -0.52; Si(s) -2.27 -1.80 0.10; Si(s) 2.39 -0.50 0.05"}}, "run_times": ["a search for a fragment's poses with the learned potential PET-MAD (66 atoms): 145 s on 16 vCPUs (Intel Xeon).", "a search for a step's saddles with the learned potential PET-MAD (67 atoms): 986 s on 16 vCPUs (Intel Xeon).", "rev-vdW-DF2 search for a saddle and its ends in our DFT code, with the learned potential PET-MAD choosing the steps (67 atoms): 661 s on 16 vCPUs (AMD EPYC).", "rev-vdW-DF2 relaxation of a slab in our DFT code (64 atoms): 52 s on 16 vCPUs (Intel Xeon).", "rev-vdW-DF2 single point on a slab in our DFT code, with a search for lower electronic states, 3 runs (64 to 67 atoms): 60 to 227 s each on 16 vCPUs (AMD EPYC, Intel Xeon).", "r²SCAN+rVV10 single point on a slab in our DFT code, with a search for lower electronic states, 2 runs (64 to 67 atoms): 346 to 1,140 s each on 16 vCPUs (Intel Xeon).", "optB88-vdW single point on a slab in our DFT code, with a search for lower electronic states, 2 runs (64 to 67 atoms): 72 to 499 s each on 16 vCPUs (Intel Xeon).", "RPBE single point on a slab in our DFT code, with a search for lower electronic states, 2 runs (64 to 67 atoms): 32 to 275 s each on 16 vCPUs (Intel Xeon).", "rev-vdW-DF2 force constants of an adsorbate by finite differences in our DFT code (67 atoms): 443 s on 16 vCPUs (Intel Xeon)."]}